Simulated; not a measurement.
{"formula": "K3Ce3PuO8", "space_group": "R-3m", "property": "refractive index and optical absorption", "method": {"name": "r²SCAN+U by independent particles, moved to HSE06's gap, without excitons, local fields, phonons or spin–orbit coupling", "program": "dft", "known_error": "We have no test on magnets, and in our tests on 54 other crystals with direct gaps over 1.2 eV, it missed the refractive index measured below the gap by 3% on average."}, "notes": ["Spin–orbit coupling, which is left out, splits a partly filled f shell, and may change the gap and this spectrum markedly.", "The onsets share the error of HSE06's gap. We have no test on such magnets, and in our tests on four magnetic dioxides of actinides HSE06 missed the measured gap by 0.3 eV on average.", "The remaining notes are on the crystal's structure and ground state.", "A partly filled 5f shell has several states in r²SCAN, and a calculation can end in one that is up to 0.1 eV per atom above the lowest, with another gap and another ranking of the magnetic orders.", "r²SCAN puts the filled 5f levels of plutonium too high and the empty ones too low, so the real gap may be much wider than r²SCAN's, as it was by 1.5 to 2 eV in our tests of three dioxides.", "r²SCAN+U can choose the wrong magnetic order, or give one to a crystal that really has none."], "caution": "Some of these results are doubtful; see the notes after them.", "values": {"refractive_index_at_long_wavelengths": 1.87, "electronic_permittivity": 3.49, "refractive_index_at_589_nm": 2.4, "refractive_index_at_589_nm_by_polarisation": {"across c": 2.67, "along c": 1.76}, "birefringence_at_long_wavelengths": 0.238, "birefringence_at_589_nm": 1.315, "abbe_number": null, "onset_of_direct_absorption_at_1_per_μm_eV": 1.97, "onset_above_band_gap_eV": 0.0, "onset_of_direct_absorption_at_10_per_μm_eV": 2.14, "direct_absorption_at_589_nm_per_μm": 0.62, "efficiency_of_an_ideal_solar_cell_0.5_μm_thick_by_direct_absorption_percent": 12.6}, "structure": {"cell": {"a": 7.251, "c": 18.755}, "sites": [["K", "9d", 0.5, 0, 0.5], ["Ce", "9e", 0.5, 0, 0], ["Pu", "3a", 0, 0, 0], ["O", "6c", 0, 0, 0.2704], ["O", "18h", 0.1563, 0.8437, 0.0592]], "relaxed_in": "r²SCAN+U (U = 1 eV on Ce)", "starting_structure": "a calculated one from the Alexandria database"}, "ground_state": {"method": "r²SCAN+U", "program": "dft", "energy_above_hull_meV_per_atom": 36, "magnetic_order": "antiferromagnetic"}, "notes_on_the_results": {"notes": ["Every transition is moved up by 1.75 eV, which makes the least direct gap 1.97 eV, as in HSE06. That is also its band gap.", "The transition across r²SCAN+U's least direct gap is forbidden or nearly so: its Kane energy 2|p|²/m is under 0.01 eV. No transition at that point up to 3.0 eV higher has a mean Kane energy of 1 eV.", "Some polarisation reaches 1 per μm at 1.97 eV, but from 2.39 to 2.95 eV none does, and only at 3.69 eV do they all. By axis, it is first reached at 1.97 eV across c and 3.68 eV along c. In between, the strongest absorption falls back to 0.00 per μm, at 2.60 eV.", "Up to 9 eV, the mean ε₂, smoothed by 0.1 eV, has peaks of 1.9 at 2.2 eV, 0.34 at 4.0 eV, 0.89 at 5.3 eV and 3.7 at 7.8 eV.", "Light of 589 nm lies above the direct gap, so the index there is the real part of a complex one, which we haven't tested and which can change fast with the wavelength. The mean index doesn't rise from 656 nm to 486, where it is 2.05 and 1.76, so it has no Abbe number.", "Sunlight (AM1.5G) offers 15.3 mA/cm² above the band gap of 1.97 eV, of which a film 500 nm thick on a mirror, with no reflection at its front, absorbs 8.3. With only the radiative loss of a perfect absorber with that gap, a film's efficiency would be 12.6%. That is as uncertain as the absorption near the edge.", "The shift exceeds the gap that it corrects, so the strength of the absorption near the edge is uncertain. Where that absorption is strong, the index is uncertain too, even at long wavelengths. In a magnet one shift for all transitions is crude, and those within an ion's own shell, which colour many such crystals, are missing. Its magnetic order, with its orbitals, has less symmetry than the given structure, and so adds to any difference between polarisations. Domains, or warmth, would average that part out. With Pu, spin–orbit coupling could lower the edge by anything from almost nothing to about 1.2 eV, and no value from this spectrum is corrected for that. If p, d or f levels of Pu form a band edge, spin–orbit coupling mixes them, which can brighten a weak or forbidden transition, though not one that parity forbids, and can shrink the spread between polarisations. r²SCAN+U misplaces the f levels of Ce and Pu, so the transitions from or to them are unreliable.", "The order of its spins splits polarisations that the given structure makes alike, so the spread of the onsets is unsure, and the birefringence may owe something to that order.", "A weaker band lies below the main absorption, and the onset at 1 per μm may be either's.", "The remaining notes are on the crystal's structure and ground state.", "The ground state's moments on plutonium are the spins alone, without the orbital moments that spin–orbit coupling brings. The real moments on plutonium, and their order, may be quite different, or they may vanish.", "In its magnetic order, a distortion shifts atoms by up to 0.01 Å, which is averaged out in the structure that is given."]}, "run_times": {"this_property": ["HSE06 single point with band energies, 2 runs (30 atoms, 18 k-points, bands at 6 k-points, spin-polarised): 28 to 30 min each on 32 vCPUs (Intel Xeon).", "PBEsol+U single point, 2 runs (30 atoms, 4 k-points, spin-polarised): 83 s to 2.9 min each on 4 vCPUs (Intel Xeon).", "PBEsol+U search for the lowest filling of the orbitals (30 atoms, 4 k-points, spin-polarised, light settings): 7.1 min on 4 vCPUs (Intel Xeon).", "r²SCAN+U single point with independent-particle optics, 2 runs (30 atoms, 100 k-points, spin-polarised): 20 min (1 k-point for the optics, 132 empty bands) and 2.2 h (207 empty bands, k·p interpolation between the k-points) on 16 vCPUs (Intel Xeon).", "Together these used 72 vCPU-hours."]}}